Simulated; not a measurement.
{"material": "TiGa₃ on Ga₂AsP(001)", "family": "metallic compounds on III–V and II–VI semiconductors", "design": {"semiconductor": "Ga2AsP", "face": "(001)", "contact": "TiGa3"}, "name": "TiGa₃ on Ga₂AsP(001)", "semiconductor": "Ga2AsP", "semiconductor_face": "(001)", "contact": "TiGa3", "contact_structure": "relaxed from COD 1533859", "contact_space_group": "I4/mmm", "spin": "none, so any magnetic order is left out", "terminating_element": null, "segregated_element": null, "method": "Periodic cells of alternating semiconductor and contact, each with two interfaces and its own orientation of the contact, which takes the strain. The learned potential PET-MAD chose each cell's endings and arrangement. Our DFT code then relaxed all but the semiconductor's middle in r²SCAN (PAW, 480 eV). A barrier joins r²SCAN's Fermi level to the bulk's HSE06 band edges through the electrostatic potential in that middle, with spin–orbit coupling in the valence edge. It and the interface energy are means of the cell's two interfaces. The interface energy is against the bulk semiconductor and the strained contact, whose strain energy is the learned potential's, at the chemical potentials given, which are in the middle of any range that is left free, and against the pure element for any added atoms. That with no reservoir has each cell at the potentials that favour it least, of those that the two crystals allow with the difference between the two mixed elements held as given. A relaxation has settled once its forces are under 0.12 eV/Å and the next step promises under 0.03 eV, or once they are under 0.35 eV/Å and two steps have gained under 0.03 eV.", "check_against_measurements": {"summary": "This method failed its comparison with measurements on such contacts. Against 47 published barriers of cleanly laid contacts on III–V crystals, nearly all pure metals and two on an antimony-covered face, it was 0.30 eV off (root mean square), and 0.19 eV too low on average. The difference between two contacts on one crystal was 0.22 eV off, which is worse than the 0.17 eV of predicting none, though the difference between two semiconductors under one metal did beat that. These compounds, the ordered alloys and interface energies are unchecked. So these values are this method's, and aren't known to be a real contact's.", "properties": {}}, "notes": ["arsenic's chemical potential is against its layers as r²SCAN relaxed them, which lie much further apart than in grey arsenic", "every interface is clean and at 0 K; the search lets the outer 3 to 4 Å of each crystal mix, which for a reactive metal can take up most or all of the contact, as that may be only 11 Å thick", "the search is short and can miss the lowest arrangement, and the barriers have no image lowering or band bending", "the k-mesh is shifted to leave out the zone's centre, so states at a band's very edge aren't sampled; a negative barrier means that the Fermi level lies in the band, and its size is rough", "VASP supplied the band edges' small steps from the k-mesh to the true extrema, and the spin–orbit shift", "the two mixed elements' chemical potentials differ as the energies of formation of GaAs and GaP do, or as nearly as the contact allows", "Ga₂AsP is an ordered crystal, which stands for the alloy with equal parts"], "caution": "Some of these results are doubtful; see the notes after them.", "electron_barrier_eV": 1.18, "hole_barrier_eV": 0.62, "hse06_band_gap_eV": 1.81, "interface_energy_J_per_m2": 0.98, "interface_energy_with_no_reservoir_J_per_m2": 1.26, "values_are": "means over the cells", "cells_without_a_result": 0, "barrier_standard_error_eV": 0.15, "barrier_standard_error_is": "from the difference between a cell's two interfaces", "chemical_potentials_against_the_elements_eV": {"Ga": -0.27, "As": -0.62, "P": -0.77, "Ti": -0.8}, "cells": [{"contact_face": "(001)", "contact_strains_percent": [4.5, 4.5], "area_angstrom2": 61.8, "formula": "As20Ga76P20Ti16", "electron_barrier_eV": 1.21, "hole_barrier_eV": 0.6, "interface_energy_J_per_m2": 0.86, "k_mesh": [4, 4, 1], "largest_force_eV_per_angstrom": 0.048, "relaxation_settled": true, "thickest_mixed_layer_angstrom": 0.0, "contact_atoms": 56, "contact_atoms_over_3.6_angstrom_from_the_semiconductors": 40, "structure_from_the_learned_potential": {"lattice_angstrom": [[7.861, 0.0, 0.0], [0.0, 7.861, 0.0], [1.964, 1.968, 41.56]], "species": ["Ga", "Ga", "Ga", "Ga", "Ga", "Ga", "Ga", "Ga", "Ga", "Ga", "Ga", "Ga", "Ti", "Ti", "Ti", "Ti", "P", "P", "P", "P", "Ga", "Ga", "Ga", "Ga", "As", "As", "As", "As", "Ga", "Ga", "Ga", "Ga", "P", "P", "P", "P", "Ga", "Ga", "Ga", "Ga", "As", "As", "As", "As", "Ga", "Ga", "Ga", "Ga", "P", "P", "P", "P", "Ga", "Ga", "Ga", "Ga", "As", "As", "As", "As", "Ga", "Ga", "Ga", "Ga", "P", "P", "P", "P", "Ga", "Ga", "Ga", "Ga", "As", "As", "As", "As", "Ga", "Ga", "Ga", "Ga", "P", "P", "P", "P", "Ga", "Ga", "Ga", "Ga", "As", "As", "As", "As", "Ti", "Ti", "Ti", "Ti", "Ga", "Ga", "Ga", "Ga", "Ga", "Ga", "Ga", "Ga", "Ga", "Ga", "Ga", "Ga", "Ti", "Ti", "Ti", "Ti", "Ga", "Ga", "Ga", "Ga", "Ga", "Ga", "Ga", "Ga", "Ga", "Ga", "Ga", "Ga", "Ti", "Ti", "Ti", "Ti", "Ga", "Ga", "Ga", "Ga"], "cartesian_positions_angstrom": [[1.964, 3.947, -16.522], [5.894, 0.016, -16.522], [5.894, 3.947, -16.522], [1.964, 0.017, -16.522], [-0.0, 1.976, -16.501], [3.93, 1.976, -16.501], [3.93, 5.907, -16.501], [-0.0, 5.907, -16.501], [0.0, 0.001, -14.455], [3.93, 0.001, -14.455], [3.93, 3.932, -14.455], [0.0, 3.932, -14.455], [1.964, 1.965, -14.316], [5.895, 5.896, -14.316], [1.964, 5.896, -14.316], [5.895, 1.965, -14.316], [5.896, 7.864, -12.61], [1.966, 7.864, -12.61], [5.896, 3.934, -12.61], [1.966, 3.933, -12.61], [3.931, 7.857, -11.187], [0.0, 3.927, -11.188], [3.931, 3.926, -11.187], [0.0, 7.857, -11.188], [-0.0, 5.892, -9.75], [-0.0, 1.961, -9.75], [3.93, 5.892, -9.749], [3.93, 1.961, -9.749], [1.965, 1.964, -8.313], [5.896, 5.894, -8.313], [1.965, 5.895, -8.313], [5.896, 1.964, -8.313], [5.895, -0.002, -6.956], [5.895, 3.929, -6.956], [1.966, 7.859, -6.956], [1.966, 3.929, -6.956], [0.0, 0.0, -5.61], [7.861, 3.931, -5.61], [3.93, 7.862, -5.61], [3.93, 3.931, -5.61], [0.0, 1.965, -4.171], [0.0, 5.896, -4.171], [3.93, 1.965, -4.171], [3.93, 5.896, -4.171], [5.896, 1.965, -2.731], [5.896, 5.896, -2.731], [1.965, 1.965, -2.731], [1.965, 5.896, -2.731], [5.896, 0.0, -1.39], [5.896, 3.931, -1.39], [1.965, 7.862, -1.39], [1.965, 3.931, -1.39], [0.0, 0.0, -0.048], [7.861, 3.931, -0.048], [3.93, 7.862, -0.048], [3.93, 3.931, -0.048], [0.0, 1.965, 1.39], [0.0, 5.896, 1.39], [3.93, 1.965, 1.39], [3.93, 5.896, 1.39], [5.896, 1.965, 2.83], [5.896, 5.896, 2.83], [1.965, 1.965, 2.83], [1.965, 5.896, 2.83], [5.896, 0.0, 4.172], [5.896, 3.931, 4.172], [1.965, 7.862, 4.172], [1.965, 3.931, 4.172], [0.0, 0.0, 5.513], [7.861, 3.931, 5.513], [3.93, 7.862, 5.513], [3.93, 3.931, 5.513], [-0.0, 1.965, 6.953], [-0.0, 5.896, 6.953], [3.93, 1.965, 6.953], [3.93, 5.896, 6.953], [5.896, 5.896, 8.397], [1.965, 1.965, 8.396], [5.896, 1.965, 8.396], [1.966, 5.896, 8.397], [5.896, 3.93, 9.738], [1.965, 7.861, 9.738], [1.965, 3.93, 9.738], [5.896, 7.861, 9.738], [3.932, 3.931, 11.082], [0.001, 3.931, 11.082], [0.001, 7.862, 11.082], [3.931, 7.862, 11.082], [3.924, 1.966, 12.596], [7.854, 1.966, 12.596], [7.854, 5.896, 12.596], [3.924, 5.896, 12.596], [5.891, 1.965, 14.434], [1.961, 5.896, 14.434], [5.892, 5.896, 14.434], [1.961, 1.965, 14.434], [3.928, 7.863, 14.572], [-0.002, 0.002, 14.572], [-0.002, 3.932, 14.572], [3.928, 3.932, 14.573], [5.897, 0.007, 16.605], [1.967, 3.938, 16.605], [1.967, 0.007, 16.605], [5.898, 3.938, 16.605], [0.002, 1.971, 16.61], [0.001, 5.902, 16.61], [3.932, 1.971, 16.61], [3.932, 5.902, 16.61], [-0.001, 0.007, 18.709], [-0.001, 3.937, 18.709], [3.93, 0.007, 18.709], [3.93, 3.937, 18.709], [1.968, 5.905, 18.745], [1.968, 1.974, 18.745], [5.898, 5.905, 18.745], [5.898, 1.974, 18.745], [0.0, 5.908, 20.83], [-0.0, 1.977, 20.83], [3.93, 5.908, 20.83], [3.93, 1.977, 20.83], [1.963, 0.01, 20.83], [1.963, 3.941, 20.83], [5.894, 0.01, 20.83], [5.894, 3.941, 20.83], [5.893, 1.978, 22.951], [5.893, 5.908, 22.951], [1.963, 1.978, 22.951], [1.963, 5.908, 22.951], [0.0, 0.016, 22.927], [0.0, 3.946, 22.927], [3.931, 0.016, 22.927], [3.931, 3.946, 22.927]]}, "structure_relaxed_in_r2scan": {"lattice_angstrom": [[7.861, 0.0, 0.0], [0.0, 7.861, 0.0], [1.966, 1.972, 41.632]], "species": ["Ga", "Ga", "Ga", "Ga", "Ga", "Ga", "Ga", "Ga", "Ga", "Ga", "Ga", "Ga", "Ti", "Ti", "Ti", "Ti", "P", "P", "P", "P", "Ga", "Ga", "Ga", "Ga", "As", "As", "As", "As", "Ga", "Ga", "Ga", "Ga", "P", "P", "P", "P", "Ga", "Ga", "Ga", "Ga", "As", "As", "As", "As", "Ga", "Ga", "Ga", "Ga", "P", "P", "P", "P", "Ga", "Ga", "Ga", "Ga", "As", "As", "As", "As", "Ga", "Ga", "Ga", "Ga", "P", "P", "P", "P", "Ga", "Ga", "Ga", "Ga", "As", "As", "As", "As", "Ga", "Ga", "Ga", "Ga", "P", "P", "P", "P", "Ga", "Ga", "Ga", "Ga", "As", "As", "As", "As", "Ti", "Ti", "Ti", "Ti", "Ga", "Ga", "Ga", "Ga", "Ga", "Ga", "Ga", "Ga", "Ga", "Ga", "Ga", "Ga", "Ti", "Ti", "Ti", "Ti", "Ga", "Ga", "Ga", "Ga", "Ga", "Ga", "Ga", "Ga", "Ga", "Ga", "Ga", "Ga", "Ti", "Ti", "Ti", "Ti", "Ga", "Ga", "Ga", "Ga"], "cartesian_positions_angstrom": [[1.964, 3.934, -16.475], [5.895, 0.004, -16.475], [5.895, 3.934, -16.475], [1.964, 0.004, -16.475], [-0.0, 1.969, -16.544], [3.93, 1.969, -16.544], [3.93, 5.9, -16.544], [-0.0, 5.9, -16.544], [-0.001, 0.002, -14.453], [3.929, 0.002, -14.453], [3.929, 3.933, -14.453], [-0.001, 3.933, -14.453], [1.964, 1.968, -14.29], [5.894, 5.898, -14.29], [1.964, 5.898, -14.29], [5.894, 1.968, -14.29], [5.895, 7.863, -12.603], [1.965, 7.863, -12.603], [5.895, 3.932, -12.603], [1.965, 3.932, -12.603], [3.93, 7.86, -11.19], [-0.0, 3.929, -11.19], [3.93, 3.929, -11.19], [-0.0, 7.86, -11.19], [-0.001, 5.894, -9.746], [-0.0, 1.964, -9.746], [3.93, 5.894, -9.746], [3.93, 1.964, -9.745], [1.964, 1.964, -8.302], [5.895, 5.894, -8.302], [1.964, 5.894, -8.302], [5.895, 1.964, -8.302], [5.896, -0.002, -6.956], [5.896, 3.929, -6.956], [1.965, 7.86, -6.956], [1.965, 3.929, -6.956], [0.0, 0.0, -5.61], [7.861, 3.931, -5.61], [3.93, 7.862, -5.61], [3.93, 3.931, -5.61], [0.0, 1.965, -4.171], [0.0, 5.896, -4.171], [3.93, 1.965, -4.171], [3.93, 5.896, -4.171], [5.896, 1.965, -2.731], [5.896, 5.896, -2.731], [1.965, 1.965, -2.731], [1.965, 5.896, -2.731], [5.896, 0.0, -1.39], [5.896, 3.931, -1.39], [1.965, 7.862, -1.39], [1.965, 3.931, -1.39], [0.0, 0.0, -0.048], [7.861, 3.931, -0.048], [3.93, 7.862, -0.048], [3.93, 3.931, -0.048], [0.0, 1.965, 1.39], [0.0, 5.896, 1.39], [3.93, 1.965, 1.39], [3.93, 5.896, 1.39], [5.896, 1.965, 2.83], [5.896, 5.896, 2.83], [1.965, 1.965, 2.83], [1.965, 5.896, 2.83], [5.896, 0.0, 4.172], [5.896, 3.931, 4.172], [1.965, 7.862, 4.172], [1.965, 3.931, 4.172], [0.0, 0.0, 5.513], [7.861, 3.931, 5.513], [3.93, 7.862, 5.513], [3.93, 3.931, 5.513], [0.001, 1.966, 6.953], [0.001, 5.896, 6.953], [3.931, 1.966, 6.953], [3.931, 5.896, 6.953], [5.896, 5.898, 8.393], [1.966, 1.967, 8.393], [5.896, 1.967, 8.393], [1.966, 5.898, 8.393], [5.897, 3.932, 9.734], [1.967, 7.863, 9.734], [1.967, 3.932, 9.734], [5.897, 7.863, 9.734], [3.932, 3.934, 11.075], [0.002, 3.934, 11.075], [0.002, 7.865, 11.075], [3.932, 7.865, 11.075], [3.932, 1.969, 12.583], [7.862, 1.969, 12.583], [7.862, 5.9, 12.583], [3.932, 5.9, 12.583], [5.896, 1.97, 14.409], [1.966, 5.901, 14.409], [5.896, 5.901, 14.409], [1.966, 1.97, 14.409], [3.931, 7.866, 14.546], [0.0, 0.004, 14.546], [0.0, 3.935, 14.546], [3.931, 3.935, 14.546], [5.898, 0.007, 16.632], [1.967, 3.938, 16.632], [1.967, 0.007, 16.632], [5.898, 3.938, 16.632], [0.002, 1.971, 16.557], [0.002, 5.901, 16.557], [3.932, 1.971, 16.557], [3.932, 5.901, 16.557], [0.001, 0.007, 18.722], [0.001, 3.938, 18.722], [3.932, 0.007, 18.722], [3.932, 3.938, 18.722], [1.967, 5.903, 18.738], [1.967, 1.972, 18.738], [5.897, 5.903, 18.738], [5.897, 1.973, 18.738], [0.001, 5.906, 20.856], [0.001, 1.975, 20.856], [3.932, 5.906, 20.856], [3.932, 1.975, 20.856], [1.966, 0.009, 20.85], [1.966, 3.94, 20.85], [5.897, 0.009, 20.85], [5.897, 3.94, 20.85], [5.897, 1.974, 22.988], [5.897, 5.905, 22.988], [1.967, 1.974, 22.988], [1.967, 5.905, 22.988], [0.001, 0.009, 22.957], [0.001, 3.94, 22.957], [3.932, 0.009, 22.957], [3.932, 3.94, 22.957]]}}, {"contact_face": "(001)", "contact_strains_percent": [4.5, 4.5], "area_angstrom2": 77.2, "formula": "As25Ga103P20Ti21", "electron_barrier_eV": 1.16, "hole_barrier_eV": 0.65, "interface_energy_J_per_m2": 1.11, "rough_electron_barriers_at_the_semiconductors_upper_and_lower_faces_from_the_field_in_its_middle_eV": [0.87, 1.45], "k_mesh": [4, 4, 1], "largest_force_eV_per_angstrom": 0.084, "relaxation_settled": true, "thickest_mixed_layer_angstrom": 0.0, "contact_atoms": 80, "contact_atoms_over_3.6_angstrom_from_the_semiconductors": 60, "structure_from_the_learned_potential": {"lattice_angstrom": [[-7.861, 3.931, 0.0], [-3.93, -7.861, 0.0], [1.526, 2.73, 42.181]], "species": ["Ga", "Ga", "Ga", "Ga", "Ga", "Ti", "Ti", "Ti", "Ti", "Ti", "Ga", "Ga", "Ga", "Ga", "Ga", "Ga", "Ga", "Ga", "Ga", "Ga", "Ti", "Ga", "Ga", "Ga", "Ga", "As", "As", "As", "As", "As", "Ga", "Ga", "Ga", "Ga", "Ga", "P", "P", "P", "P", "P", "Ga", "Ga", "Ga", "Ga", "Ga", "As", "As", "As", "As", "As", "Ga", "Ga", "Ga", "Ga", "Ga", "P", "P", "P", "P", "P", "Ga", "Ga", "Ga", "Ga", "Ga", "As", "As", "As", "As", "As", "Ga", "Ga", "Ga", "Ga", "Ga", "P", "P", "P", "P", "P", "Ga", "Ga", "Ga", "Ga", "Ga", "As", "As", "As", "As", "As", "Ga", "Ga", "Ga", "Ga", "Ga", "P", "P", "P", "P", "P", "Ga", "Ga", "Ga", "Ga", "Ga", "As", "As", "As", "As", "As", "Ga", "Ga", "Ti", "Ti", "Ga", "Ti", "Ti", "Ti", "Ga", "Ga", "Ga", "Ga", "Ga", "Ga", "Ga", "Ga", "Ga", "Ga", "Ga", "Ti", "Ti", "Ti", "Ti", "Ti", "Ga", "Ga", "Ga", "Ga", "Ga", "Ga", "Ga", "Ga", "Ga", "Ga", "Ga", "Ga", "Ga", "Ga", "Ga", "Ti", "Ti", "Ti", "Ti", "Ti", "Ga", "Ga", "Ga", "Ga", "Ga", "Ga", "Ga", "Ga", "Ga", "Ga", "Ga", "Ga", "Ga", "Ga", "Ga"], "cartesian_positions_angstrom": [[-5.904, 1.987, -15.347], [-9.024, -0.343, -15.283], [-6.703, -3.54, -15.271], [-4.308, -6.672, -15.262], [-3.559, -1.138, -15.255], [-6.255, -0.803, -15.272], [-9.465, -3.086, -15.27], [-3.935, -3.906, -15.238], [-0.83, -1.543, -15.218], [-7.038, -6.267, -15.216], [-7.858, -1.925, -13.29], [-8.33, -4.705, -13.278], [-7.408, 0.827, -13.257], [-4.806, 0.434, -13.205], [-10.931, -4.31, -13.205], [-2.31, -2.667, -13.19], [-10.532, -1.615, -13.166], [-5.557, -5.145, -13.18], [-5.183, -2.276, -13.142], [-1.97, 0.028, -13.117], [-3.913, -3.923, -11.46], [-7.064, -3.919, -11.212], [-8.739, -0.026, -11.21], [-3.595, -0.026, -11.041], [-0.355, 0.021, -11.03], [-7.858, -1.966, -9.856], [-7.961, 1.891, -9.759], [-3.966, -5.805, -9.74], [-7.758, -5.836, -9.75], [-3.891, -2.052, -9.736], [-5.898, 1.962, -8.39], [-9.816, -2.046, -8.346], [-5.905, -1.892, -8.346], [-1.973, -1.986, -8.223], [-5.88, -5.876, -8.223], [-9.83, -3.969, -6.969], [-1.96, -3.992, -6.956], [-5.901, -3.873, -6.955], [-5.894, 0.031, -6.969], [-1.964, -0.001, -6.921], [-7.861, -3.931, -5.61], [-7.861, 0.0, -5.61], [-3.93, -3.931, -5.61], [-3.93, 0.0, -5.61], [0.0, 0.0, -5.61], [-7.861, -1.965, -4.171], [-7.861, 1.965, -4.171], [-3.93, -1.965, -4.171], [-3.93, 1.965, -4.171], [-3.93, -5.896, -4.171], [-9.826, -1.965, -2.731], [-1.965, -1.965, -2.731], [-5.896, -1.965, -2.731], [-5.896, 1.965, -2.731], [-5.896, -5.896, -2.731], [-9.826, -3.931, -1.39], [-1.965, -3.931, -1.39], [-5.896, -3.931, -1.39], [-5.896, 0.0, -1.39], [-1.965, 0.0, -1.39], [-7.861, -3.931, -0.048], [-7.861, 0.0, -0.048], [-3.93, -3.931, -0.048], [-3.93, 0.0, -0.048], [0.0, 0.0, -0.048], [-7.861, -1.965, 1.39], [-7.861, 1.965, 1.39], [-3.93, -1.965, 1.39], [-3.93, 1.965, 1.39], [-3.93, -5.896, 1.39], [-9.826, -1.965, 2.83], [-1.965, -1.965, 2.83], [-5.896, -1.965, 2.83], [-5.896, 1.965, 2.83], [-5.896, -5.896, 2.83], [-9.826, -3.931, 4.172], [-1.965, -3.931, 4.172], [-5.896, -3.931, 4.172], [-5.896, 0.0, 4.172], [-1.965, 0.0, 4.172], [-7.861, -3.931, 5.513], [-7.861, 0.0, 5.513], [-3.93, -3.931, 5.513], [-3.93, 0.0, 5.513], [0.0, 0.0, 5.513], [-7.867, -1.97, 6.956], [-7.854, 1.974, 6.969], [-3.94, -1.969, 6.968], [-3.934, 1.968, 6.947], [-3.921, -5.901, 6.957], [-5.897, -5.894, 8.358], [-1.968, -1.977, 8.388], [-5.915, -1.957, 8.395], [-5.879, 1.999, 8.394], [-9.821, -1.998, 8.395], [-5.898, 0.036, 9.721], [-9.828, -0.037, 9.72], [-5.967, -3.95, 9.723], [-1.938, 0.015, 9.725], [-9.804, -3.931, 9.819], [-3.978, -3.989, 10.962], [-3.911, 0.023, 11.012], [-7.872, 0.058, 11.047], [-7.864, 3.911, 11.126], [-7.847, -3.954, 11.192], [-3.901, -2.008, 12.387], [-4.13, -5.863, 12.546], [-7.228, -1.814, 12.546], [-8.103, 1.924, 12.643], [-3.937, 1.86, 12.736], [-9.804, -2.124, 13.67], [-6.077, 1.997, 14.084], [-7.952, -3.752, 14.139], [-2.894, -3.598, 14.241], [-2.086, -0.968, 14.256], [-5.248, -1.037, 14.287], [-5.909, -6.168, 14.384], [-7.977, -0.173, 14.454], [-5.447, -3.641, 14.649], [-9.768, -4.276, 16.233], [-9.538, -1.544, 16.27], [-3.596, 0.38, 16.343], [-6.815, -1.979, 16.338], [-1.334, -2.641, 16.373], [-0.807, 0.108, 16.361], [-6.227, 0.751, 16.375], [-3.97, -2.276, 16.437], [-4.303, -5.133, 16.442], [-7.153, -4.808, 16.482], [-5.567, -3.535, 18.505], [-4.793, 1.944, 18.48], [-7.919, -0.382, 18.382], [-10.978, -2.755, 18.389], [-2.382, -1.176, 18.485], [-5.932, -6.308, 18.492], [-5.147, -0.794, 18.512], [-8.285, -3.152, 18.489], [-7.502, 2.377, 18.434], [-2.807, -3.92, 18.514], [-7.12, -4.71, 20.591], [-6.346, 0.79, 20.571], [-9.468, -1.574, 20.566], [-0.809, -0.016, 20.579], [-3.965, -2.375, 20.588], [-4.365, -5.122, 20.584], [-3.575, 0.397, 20.584], [-6.734, -1.958, 20.58], [-9.874, -4.324, 20.573], [-9.059, 1.178, 20.573], [-5.154, -0.784, 22.689], [-8.302, -3.138, 22.705], [-7.511, 2.358, 22.679], [-2.797, -3.934, 22.7], [-5.935, -6.286, 22.702], [-5.544, -3.534, 22.707], [-4.759, 1.966, 22.694], [-7.906, -0.386, 22.703], [-11.052, -2.751, 22.697], [-2.399, -1.179, 22.688], [-6.705, -1.956, 24.8], [-9.888, -4.335, 24.795], [-9.088, 1.196, 24.813], [-4.368, -5.11, 24.837], [-3.57, 0.378, 24.812], [-3.967, -2.342, 24.822], [-7.108, -4.731, 24.812], [-6.329, 0.786, 24.81], [-9.49, -1.555, 24.81], [-0.83, -0.006, 24.821]]}, "structure_relaxed_in_r2scan": {"lattice_angstrom": [[-7.861, 3.931, 0.0], [-3.93, -7.861, 0.0], [1.546, 2.741, 42.178]], "species": ["Ga", "Ga", "Ga", "Ga", "Ga", "Ti", "Ti", "Ti", "Ti", "Ti", "Ga", "Ga", "Ga", "Ga", "Ga", "Ga", "Ga", "Ga", "Ga", "Ga", "Ti", "Ga", "Ga", "Ga", "Ga", "As", "As", "As", "As", "As", "Ga", "Ga", "Ga", "Ga", "Ga", "P", "P", "P", "P", "P", "Ga", "Ga", "Ga", "Ga", "Ga", "As", "As", "As", "As", "As", "Ga", "Ga", "Ga", "Ga", "Ga", "P", "P", "P", "P", "P", "Ga", "Ga", "Ga", "Ga", "Ga", "As", "As", "As", "As", "As", "Ga", "Ga", "Ga", "Ga", "Ga", "P", "P", "P", "P", "P", "Ga", "Ga", "Ga", "Ga", "Ga", "As", "As", "As", "As", "As", "Ga", "Ga", "Ga", "Ga", "Ga", "P", "P", "P", "P", "P", "Ga", "Ga", "Ga", "Ga", "Ga", "As", "As", "As", "As", "As", "Ga", "Ga", "Ti", "Ti", "Ga", "Ti", "Ti", "Ti", "Ga", "Ga", "Ga", "Ga", "Ga", "Ga", "Ga", "Ga", "Ga", "Ga", "Ga", "Ti", "Ti", "Ti", "Ti", "Ti", "Ga", "Ga", "Ga", "Ga", "Ga", "Ga", "Ga", "Ga", "Ga", "Ga", "Ga", "Ga", "Ga", "Ga", "Ga", "Ti", "Ti", "Ti", "Ti", "Ti", "Ga", "Ga", "Ga", "Ga", "Ga", "Ga", "Ga", "Ga", "Ga", "Ga", "Ga", "Ga", "Ga", "Ga", "Ga"], "cartesian_positions_angstrom": [[-5.888, 1.995, -15.4], [-9.014, -0.335, -15.26], [-6.678, -3.533, -15.232], [-4.311, -6.655, -15.149], [-3.53, -1.143, -15.152], [-6.223, -0.78, -15.277], [-9.464, -3.091, -15.266], [-3.918, -3.902, -15.151], [-0.791, -1.542, -15.201], [-7.05, -6.251, -15.194], [-7.843, -1.906, -13.348], [-8.359, -4.692, -13.288], [-7.357, 0.808, -13.271], [-4.784, 0.46, -13.199], [-10.93, -4.338, -13.189], [-2.25, -2.661, -13.154], [-10.495, -1.619, -13.119], [-5.602, -5.123, -13.103], [-5.2, -2.271, -13.106], [-1.956, 0.037, -13.053], [-3.892, -3.908, -11.479], [-7.222, -3.938, -11.209], [-8.682, -0.031, -11.255], [-3.608, -0.025, -11.023], [-0.323, 0.026, -11.008], [-7.869, -1.957, -9.834], [-7.955, 1.879, -9.755], [-3.971, -5.798, -9.726], [-7.772, -5.846, -9.712], [-3.893, -2.048, -9.716], [-5.91, 1.96, -8.368], [-9.824, -2.039, -8.333], [-5.908, -1.894, -8.336], [-1.97, -1.991, -8.221], [-5.874, -5.872, -8.212], [-9.836, -3.966, -6.964], [-1.959, -3.989, -6.947], [-5.903, -3.871, -6.946], [-5.891, 0.03, -6.963], [-1.963, -0.002, -6.918], [-7.861, -3.931, -5.61], [-7.861, 0.0, -5.61], [-3.93, -3.931, -5.61], [-3.93, 0.0, -5.61], [0.0, 0.0, -5.61], [-7.861, -1.965, -4.171], [-7.861, 1.965, -4.171], [-3.93, -1.965, -4.171], [-3.93, 1.965, -4.171], [-3.93, -5.896, -4.171], [-9.826, -1.965, -2.731], [-1.965, -1.965, -2.731], [-5.896, -1.965, -2.731], [-5.896, 1.965, -2.731], [-5.896, -5.896, -2.731], [-9.826, -3.931, -1.39], [-1.965, -3.931, -1.39], [-5.896, -3.931, -1.39], [-5.896, 0.0, -1.39], [-1.965, 0.0, -1.39], [-7.861, -3.931, -0.048], [-7.861, 0.0, -0.048], [-3.93, -3.931, -0.048], [-3.93, 0.0, -0.048], [0.0, 0.0, -0.048], [-7.861, -1.965, 1.39], [-7.861, 1.965, 1.39], [-3.93, -1.965, 1.39], [-3.93, 1.965, 1.39], [-3.93, -5.896, 1.39], [-9.826, -1.965, 2.83], [-1.965, -1.965, 2.83], [-5.896, -1.965, 2.83], [-5.896, 1.965, 2.83], [-5.896, -5.896, 2.83], [-9.826, -3.931, 4.172], [-1.965, -3.931, 4.172], [-5.896, -3.931, 4.172], [-5.896, 0.0, 4.172], [-1.965, 0.0, 4.172], [-7.861, -3.931, 5.513], [-7.861, 0.0, 5.513], [-3.93, -3.931, 5.513], [-3.93, 0.0, 5.513], [0.0, 0.0, 5.513], [-7.898, -1.978, 6.961], [-7.905, 1.966, 6.958], [-3.97, -1.982, 6.98], [-3.963, 1.96, 6.931], [-3.959, -5.9, 6.96], [-5.949, -5.909, 8.369], [-2.005, -2.021, 8.419], [-5.953, -2.013, 8.417], [-5.926, 1.977, 8.356], [-9.865, -2.027, 8.405], [-5.948, 0.03, 9.679], [-9.854, -0.088, 9.763], [-6.099, -3.997, 9.759], [-1.991, -0.011, 9.73], [-9.891, -3.989, 9.791], [-4.069, -4.1, 10.924], [-3.989, 0.049, 10.977], [-7.85, -0.031, 11.11], [-7.933, 3.854, 11.138], [-8.043, -3.903, 11.32], [-4.028, -2.057, 12.248], [-4.1, -5.928, 12.564], [-6.87, -1.777, 12.647], [-8.294, 1.836, 12.676], [-4.059, 1.712, 12.892], [-9.676, -1.961, 13.49], [-6.23, 2.098, 14.114], [-7.927, -3.729, 14.027], [-2.699, -3.354, 14.09], [-2.039, -0.845, 14.564], [-4.794, -0.677, 14.236], [-5.923, -6.077, 14.369], [-7.822, -0.255, 14.492], [-5.354, -3.489, 14.585], [-9.709, -4.246, 16.215], [-9.467, -1.585, 16.199], [-3.553, 0.476, 16.44], [-6.671, -1.943, 16.311], [-1.246, -2.702, 16.343], [-0.707, 0.215, 16.399], [-6.149, 0.775, 16.365], [-3.893, -2.228, 16.432], [-4.268, -5.05, 16.376], [-7.089, -4.736, 16.428], [-5.519, -3.483, 18.45], [-4.729, 1.987, 18.464], [-7.861, -0.342, 18.313], [-10.935, -2.718, 18.338], [-2.312, -1.152, 18.44], [-5.877, -6.247, 18.487], [-5.092, -0.759, 18.533], [-8.229, -3.11, 18.441], [-7.436, 2.403, 18.334], [-2.759, -3.9, 18.455], [-7.089, -4.676, 20.574], [-6.306, 0.82, 20.56], [-9.434, -1.549, 20.547], [-0.781, 0.005, 20.554], [-3.929, -2.35, 20.575], [-4.33, -5.085, 20.56], [-3.535, 0.426, 20.58], [-6.686, -1.938, 20.565], [-9.838, -4.298, 20.557], [-9.023, 1.207, 20.529], [-5.122, -0.763, 22.685], [-8.266, -3.111, 22.687], [-7.482, 2.376, 22.673], [-2.766, -3.921, 22.683], [-5.893, -6.269, 22.69], [-5.509, -3.519, 22.72], [-4.721, 1.988, 22.704], [-7.878, -0.362, 22.678], [-11.023, -2.737, 22.697], [-2.37, -1.162, 22.675], [-6.683, -1.925, 24.802], [-9.86, -4.322, 24.798], [-9.073, 1.209, 24.819], [-4.34, -5.091, 24.871], [-3.532, 0.395, 24.82], [-3.934, -2.34, 24.832], [-7.057, -4.721, 24.813], [-6.302, 0.8, 24.806], [-9.482, -1.528, 24.811], [-0.814, 0.019, 24.825]]}}], "notes_on_the_results": {"notes": ["the search could add or remove atoms at the chemical potentials given, as if from a reservoir, and the interface energy includes what that gained; had the two crystals been their only source, with pure elements left over or the alloy's proportions shifted, the same cells would give 1.26 J/m², or less if those elements reacted in turn", "along (001) this ordered alloy is a stack of pure planes, and the search tried only three of each face's four endings, so which parent compound's layer meets the contact, and a surplus of up to a plane, may come from that limit or from only a slight preference"]}, "run_times": ["structure search with the learned potential PET-MAD, 4 runs (132 to 202 atoms): 706 to 958 s each on 16 vCPUs (AMD EPYC).", "r²SCAN relaxation in our DFT code, 2 runs (132 to 169 atoms): 119 to 778 s each on 16 vCPUs (AMD EPYC, Intel Xeon).", "r²SCAN single point in our DFT code (132 atoms): 525 s on 16 vCPUs (AMD EPYC).", "r²SCAN single point in our DFT code (169 atoms): 151 s on 60 vCPUs (AMD EPYC)."]}